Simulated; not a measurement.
{"series": "Ions by the loss of X from Hf(NMe2)3X, in the gas", "what_changes": "the ligand X", "about": "These values are gathered from the members' own records, and the series may have further members that aren't given here. A pair of members is compared in the methods that have both. The methods disagree on it if two put it in opposite orders, each by more than any stated margin, and it's otherwise too close to tell if one is within that margin. Signs are counted likewise. A percentage is null where the mean size is within the margin. Agreement between methods doesn't show that they're right.", "quantities": [{"quantity": "the threshold at 0 K of dissociative attachment, with the electron on what is lost, in eV", "methods_and_checks": ["A threshold is the least energy that an electron has to bring for the parts at rest, with no barrier or resonance calculated, and a negative one means that the step gives out energy. Single points in PySCF, in a triple-zeta basis with diffuse functions (quadruple zeta for CCSD(T)), on ωB97X-D3(BJ) structures, with a shared spin–orbit shift and, unless the value is vertical, zero-point energy. A member may never have been made. Each ion has the lowest form that any start reached. Other isomers weren't searched for, and may lie lower. Thresholds of attachment aren't checked against measurements."], "members": [{"member": "e⁻ + HfCp(NMe2)3 → Hf(NMe2)3 + Cp⁻ (X = Cp)", "ωB97M-V": 2.68, "PBE0-D3(BJ)": 2.49, "r²SCAN-D4": 2.43, "B2GP-PLYP-D3(BJ)": 2.68}, {"member": "e⁻ + Hf(MeCp)(NMe2)3 → Hf(NMe2)3 + MeCp⁻ (X = MeCp, methylcyclopentadienyl)", "ωB97M-V": 2.82, "PBE0-D3(BJ)": 2.62, "r²SCAN-D4": 2.53, "B2GP-PLYP-D3(BJ)": 2.83}, {"member": "e⁻ + Hf(EtCp)(NMe2)3 → Hf(NMe2)3 + EtCp⁻ (X = EtCp, ethylcyclopentadienyl)", "ωB97M-V": 2.79, "PBE0-D3(BJ)": 2.57, "r²SCAN-D4": 2.48, "B2GP-PLYP-D3(BJ)": 2.78}, {"member": "e⁻ + Hf(allyl)(NMe2)3 → Hf(NMe2)3 + allyl⁻ (X = allyl, allyl)", "ωB97M-V": 2.59, "PBE0-D3(BJ)": 2.46, "r²SCAN-D4": 2.42, "B2GP-PLYP-D3(BJ)": 2.59}, {"member": "e⁻ + HfH(NMe2)3 → Hf(NMe2)3 + H⁻ (X = H)", "ωB97M-V": 2.87, "PBE0-D3(BJ)": 2.82, "r²SCAN-D4": 2.76, "B2GP-PLYP-D3(BJ)": 3.0}, {"member": "e⁻ + HfEt(NMe2)3 → Hf(NMe2)3 + C2H5⁻ (X = Et)", "ωB97M-V": 3.54, "PBE0-D3(BJ)": 3.48, "r²SCAN-D4": 3.38, "B2GP-PLYP-D3(BJ)": 3.56}, {"member": "e⁻ + Hf(iPr)(NMe2)3 → Hf(NMe2)3 + iPr⁻ (X = iPr, isopropyl)", "ωB97M-V": 3.41, "PBE0-D3(BJ)": 3.31, "r²SCAN-D4": 3.17, "B2GP-PLYP-D3(BJ)": 3.43}, {"member": "e⁻ + Hf(CF3)(NMe2)3 → Hf(NMe2)3 + CF3⁻ (X = CF3, trifluoromethyl)", "ωB97M-V": 2.07, "PBE0-D3(BJ)": 2.07, "r²SCAN-D4": 2.03, "B2GP-PLYP-D3(BJ)": 2.12}, {"member": "e⁻ + Hf(vinyl)(NMe2)3 → Hf(NMe2)3 + C2H3⁻ (X = vinyl, vinyl)", "ωB97M-V": 3.27, "PBE0-D3(BJ)": 3.24, "r²SCAN-D4": 3.17, "B2GP-PLYP-D3(BJ)": 3.35}, {"member": "e⁻ + Hf(SiH3)(NMe2)3 → Hf(NMe2)3 + SiH3⁻ (X = SiH3, silyl)", "ωB97M-V": 1.75, "PBE0-D3(BJ)": 1.75, "r²SCAN-D4": 1.67, "B2GP-PLYP-D3(BJ)": 1.94}, {"member": "e⁻ + Hf(SiCl3)(NMe2)3 → Hf(NMe2)3 + SiCl3⁻ (X = SiCl3, trichlorosilyl)", "ωB97M-V": 0.64, "PBE0-D3(BJ)": 0.7, "r²SCAN-D4": 0.65, "B2GP-PLYP-D3(BJ)": 0.85}, {"member": "e⁻ + Hf(GeH3)(NMe2)3 → Hf(NMe2)3 + GeH3⁻ (X = GeH3, germyl)", "ωB97M-V": 1.56, "PBE0-D3(BJ)": 1.54, "r²SCAN-D4": 1.46, "B2GP-PLYP-D3(BJ)": 1.78}, {"member": "e⁻ + HfF(NMe2)3 → Hf(NMe2)3 + F⁻ (X = F)", "ωB97M-V": 3.81, "PBE0-D3(BJ)": 3.69, "r²SCAN-D4": 3.76, "B2GP-PLYP-D3(BJ)": 3.75}, {"member": "e⁻ + HfCl(NMe2)3 → Hf(NMe2)3 + Cl⁻ (X = Cl)", "ωB97M-V": 2.15, "PBE0-D3(BJ)": 2.08, "r²SCAN-D4": 2.07, "B2GP-PLYP-D3(BJ)": 2.21}, {"member": "e⁻ + HfBr(NMe2)3 → Hf(NMe2)3 + Br⁻ (X = Br)", "ωB97M-V": 1.78, "PBE0-D3(BJ)": 1.72, "r²SCAN-D4": 1.7, "B2GP-PLYP-D3(BJ)": 1.89}, {"member": "e⁻ + HfI(NMe2)3 → Hf(NMe2)3 + I⁻ (X = I)", "ωB97M-V": 1.33, "PBE0-D3(BJ)": 1.29, "r²SCAN-D4": 1.23, "B2GP-PLYP-D3(BJ)": 1.52}, {"member": "e⁻ + Hf(NH2)(NMe2)3 → Hf(NMe2)3 + NH2⁻ (X = NH2, amido)", "ωB97M-V": 4.01, "PBE0-D3(BJ)": 3.93, "r²SCAN-D4": 3.87, "B2GP-PLYP-D3(BJ)": 3.98}, {"member": "e⁻ + Hf(NHMe)(NMe2)3 → Hf(NMe2)3 + NHMe⁻ (X = NHMe, methylamido)", "ωB97M-V": 3.97, "PBE0-D3(BJ)": 3.88, "r²SCAN-D4": 3.8, "B2GP-PLYP-D3(BJ)": 3.99}, {"member": "e⁻ + Hf(NMe2)4 → Hf(NMe2)3 + NMe2⁻ (X = NMe2, dimethylamido)", "ωB97M-V": 3.69, "PBE0-D3(BJ)": 3.55, "r²SCAN-D4": 3.44, "B2GP-PLYP-D3(BJ)": 3.73}, {"member": "e⁻ + Hf(NMe2)3(NEtMe) → Hf(NMe2)3 + NEtMe⁻ (X = NEtMe, ethylmethylamido)", "ωB97M-V": 3.6, "PBE0-D3(BJ)": 3.46, "r²SCAN-D4": 3.34, "B2GP-PLYP-D3(BJ)": 3.64}, {"member": "e⁻ + Hf(NMe2)3(NSi2H6) → Hf(NMe2)3 + NSi2H6⁻ (X = NSi2H6, disilylamido)", "ωB97M-V": 2.23, "PBE0-D3(BJ)": 2.15, "r²SCAN-D4": 2.02, "B2GP-PLYP-D3(BJ)": 2.4}, {"member": "e⁻ + Hf(NMe2)3(OH) → Hf(NMe2)3 + OH⁻ (X = OH, hydroxo)", "ωB97M-V": 4.14, "PBE0-D3(BJ)": 4.02, "r²SCAN-D4": 4.02, "B2GP-PLYP-D3(BJ)": 4.08}, {"member": "e⁻ + Hf(NMe2)3(OMe) → Hf(NMe2)3 + OCH3⁻ (X = OMe, methoxo)", "ωB97M-V": 3.84, "PBE0-D3(BJ)": 3.67, "r²SCAN-D4": 3.65, "B2GP-PLYP-D3(BJ)": 3.86}, {"member": "e⁻ + Hf(NMe2)3(OEt) → Hf(NMe2)3 + OEt⁻ (X = OEt, ethoxo)", "ωB97M-V": 3.74, "PBE0-D3(BJ)": 3.58, "r²SCAN-D4": 3.53, "B2GP-PLYP-D3(BJ)": 3.76}, {"member": "e⁻ + Hf(NMe2)3(OiPr) → Hf(NMe2)3 + OiPr⁻ (X = OiPr, isopropoxo)", "ωB97M-V": 3.7, "PBE0-D3(BJ)": 3.54, "r²SCAN-D4": 3.47, "B2GP-PLYP-D3(BJ)": 3.71}, {"member": "e⁻ + Hf(NMe2)3(OSiH3) → Hf(NMe2)3 + SiH3O⁻ (X = OSiH3, siloxo)", "ωB97M-V": 3.05, "PBE0-D3(BJ)": 2.92, "r²SCAN-D4": 2.88, "B2GP-PLYP-D3(BJ)": 3.11}, {"member": "e⁻ + Hf(NMe2)3(SMe) → Hf(NMe2)3 + SMe⁻ (X = SMe, methanethiolato)", "ωB97M-V": 2.34, "PBE0-D3(BJ)": 2.33, "r²SCAN-D4": 2.27, "B2GP-PLYP-D3(BJ)": 2.46}, {"member": "e⁻ + Hf(NMe2)3(O2CH) → Hf(NMe2)3 + O2CH⁻ (X = O2CH, formato)", "ωB97M-V": 2.55, "PBE0-D3(BJ)": 2.35, "r²SCAN-D4": 2.39, "B2GP-PLYP-D3(BJ)": 2.55}, {"member": "e⁻ + Hf(NMe2)3(OAc) → Hf(NMe2)3 + OAc⁻ (X = OAc, acetato)", "ωB97M-V": 2.8, "PBE0-D3(BJ)": 2.59, "r²SCAN-D4": 2.62, "B2GP-PLYP-D3(BJ)": 2.79}], "agreement": {"margin": 0.05, "all methods": {"on_each_member's_sign": {"agree": 29, "disagree": 0}, "on_each_pair's_order": {"agree": 382, "disagree": 1, "too_close_to_tell": 23}}, "PBE0-D3(BJ) against ωB97M-V": {"on_each_member's_sign": {"agree": 29, "disagree": 0}, "on_each_pair's_order": {"agree": 391, "disagree": 0, "too_close_to_tell": 15}, "mean_difference": -0.101, "mean_absolute_difference_as_percent_of_the_mean_size": 3.7, "mean_absolute_difference_in_changes_between_members_as_percent_of_their_mean_size": 8.1}, "r²SCAN-D4 against ωB97M-V": {"on_each_member's_sign": {"agree": 29, "disagree": 0}, "on_each_pair's_order": {"agree": 386, "disagree": 0, "too_close_to_tell": 20}, "mean_difference": -0.156, "mean_absolute_difference_as_percent_of_the_mean_size": 5.5, "mean_absolute_difference_in_changes_between_members_as_percent_of_their_mean_size": 8.9}, "B2GP-PLYP-D3(BJ) against ωB97M-V": {"on_each_member's_sign": {"agree": 29, "disagree": 0}, "on_each_pair's_order": {"agree": 392, "disagree": 0, "too_close_to_tell": 14}, "mean_difference": 0.0559, "mean_absolute_difference_as_percent_of_the_mean_size": 2.4, "mean_absolute_difference_in_changes_between_members_as_percent_of_their_mean_size": 8.5}}}, {"quantity": "the threshold at 0 K of dissociative ionisation, in eV", "methods_and_checks": ["A threshold is the least energy that an electron has to bring for the parts at rest, with no barrier or resonance calculated, and a negative one means that the step gives out energy. Single points in PySCF, in a triple-zeta basis with diffuse functions (quadruple zeta for CCSD(T)), on ωB97X-D3(BJ) structures, with a shared spin–orbit shift and, unless the value is vertical, zero-point energy. A member may never have been made. Each ion has the lowest form that any start reached. Other isomers weren't searched for, and may lie lower. The check that follows covers only the members that are marked as within it. On 16 measured thresholds of dissociative ionisation (of halomethanes, three hydrides and three carbonyls), ωB97M-V is off by a mean of 0.25 eV (2.1%), which passes the limit of 3% that was set beforehand, as do its trends."], "members": [{"member": "e⁻ + HfCp(NMe2)3 → Hf(NMe2)3⁺ + Cp + 2 e⁻ (X = Cp)", "ωB97M-V": 9.69, "PBE0-D3(BJ)": 9.46, "r²SCAN-D4": 9.37, "B2GP-PLYP-D3(BJ)": 9.69}, {"member": "e⁻ + Hf(MeCp)(NMe2)3 → Hf(NMe2)3⁺ + MeCp + 2 e⁻ (X = MeCp, methylcyclopentadienyl)", "ωB97M-V": 9.65, "PBE0-D3(BJ)": 9.4, "r²SCAN-D4": 9.29, "B2GP-PLYP-D3(BJ)": 9.65}, {"member": "e⁻ + Hf(EtCp)(NMe2)3 → Hf(NMe2)3⁺ + EtCp + 2 e⁻ (X = EtCp, ethylcyclopentadienyl)", "ωB97M-V": 9.68, "PBE0-D3(BJ)": 9.42, "r²SCAN-D4": 9.3, "B2GP-PLYP-D3(BJ)": 9.68}, {"member": "e⁻ + Hf(allyl)(NMe2)3 → Hf(NMe2)3⁺ + allyl + 2 e⁻ (X = allyl, allyl)", "ωB97M-V": 8.3, "PBE0-D3(BJ)": 8.1, "r²SCAN-D4": 8.0, "B2GP-PLYP-D3(BJ)": 8.23}, {"member": "e⁻ + HfH(NMe2)3 → Hf(NMe2)3⁺ + H + 2 e⁻ (X = H)", "ωB97M-V": 8.87, "PBE0-D3(BJ)": 8.65, "r²SCAN-D4": 8.68, "B2GP-PLYP-D3(BJ)": 8.68}, {"member": "e⁻ + HfEt(NMe2)3 → Hf(NMe2)3⁺ + C2H5 + 2 e⁻ (X = Et)", "ωB97M-V": 8.52, "PBE0-D3(BJ)": 8.33, "r²SCAN-D4": 8.19, "B2GP-PLYP-D3(BJ)": 8.39}, {"member": "e⁻ + Hf(iPr)(NMe2)3 → Hf(NMe2)3⁺ + iPr + 2 e⁻ (X = iPr, isopropyl)", "ωB97M-V": 8.35, "PBE0-D3(BJ)": 8.14, "r²SCAN-D4": 8.0, "B2GP-PLYP-D3(BJ)": 8.25}, {"member": "e⁻ + Hf(CF3)(NMe2)3 → Hf(NMe2)3⁺ + CF3 + 2 e⁻ (X = CF3, trifluoromethyl)", "ωB97M-V": 9.14, "PBE0-D3(BJ)": 8.8, "r²SCAN-D4": 8.78, "B2GP-PLYP-D3(BJ)": 8.95}, {"member": "e⁻ + Hf(vinyl)(NMe2)3 → Hf(NMe2)3⁺ + C2H3 + 2 e⁻ (X = vinyl, vinyl)", "ωB97M-V": 9.2, "PBE0-D3(BJ)": 9.0, "r²SCAN-D4": 8.88, "B2GP-PLYP-D3(BJ)": 9.12}, {"member": "e⁻ + Hf(SiH3)(NMe2)3 → Hf(NMe2)3⁺ + SiH3 + 2 e⁻ (X = SiH3, silyl)", "ωB97M-V": 8.43, "PBE0-D3(BJ)": 8.3, "r²SCAN-D4": 8.19, "B2GP-PLYP-D3(BJ)": 8.35}, {"member": "e⁻ + Hf(SiCl3)(NMe2)3 → Hf(NMe2)3⁺ + SiCl3 + 2 e⁻ (X = SiCl3, trichlorosilyl)", "ωB97M-V": 8.89, "PBE0-D3(BJ)": 8.73, "r²SCAN-D4": 8.58, "B2GP-PLYP-D3(BJ)": 8.86}, {"member": "e⁻ + Hf(GeH3)(NMe2)3 → Hf(NMe2)3⁺ + GeH3 + 2 e⁻ (X = GeH3, germyl)", "ωB97M-V": 8.42, "PBE0-D3(BJ)": 8.35, "r²SCAN-D4": 8.28, "B2GP-PLYP-D3(BJ)": 8.48}, {"member": "e⁻ + HfF(NMe2)3 → Hf(NMe2)3⁺ + F + 2 e⁻ (X = F)", "ωB97M-V": 12.37, "PBE0-D3(BJ)": 12.15, "r²SCAN-D4": 12.29, "B2GP-PLYP-D3(BJ)": 12.27}, {"member": "e⁻ + HfCl(NMe2)3 → Hf(NMe2)3⁺ + Cl + 2 e⁻ (X = Cl)", "ωB97M-V": 10.97, "PBE0-D3(BJ)": 10.84, "r²SCAN-D4": 10.89, "B2GP-PLYP-D3(BJ)": 10.89}, {"member": "e⁻ + HfBr(NMe2)3 → Hf(NMe2)3⁺ + Br + 2 e⁻ (X = Br)", "ωB97M-V": 10.25, "PBE0-D3(BJ)": 10.22, "r²SCAN-D4": 10.27, "B2GP-PLYP-D3(BJ)": 10.29}, {"member": "e⁻ + HfI(NMe2)3 → Hf(NMe2)3⁺ + I + 2 e⁻ (X = I)", "ωB97M-V": 9.48, "PBE0-D3(BJ)": 9.5, "r²SCAN-D4": 9.49, "B2GP-PLYP-D3(BJ)": 9.6}, {"member": "e⁻ + Hf(NH2)(NMe2)3 → Hf(NMe2)3⁺ + NH2 + 2 e⁻ (X = NH2, amido)", "ωB97M-V": 9.92, "PBE0-D3(BJ)": 9.71, "r²SCAN-D4": 9.65, "B2GP-PLYP-D3(BJ)": 9.8}, {"member": "e⁻ + Hf(NHMe)(NMe2)3 → Hf(NMe2)3⁺ + NHMe + 2 e⁻ (X = NHMe, methylamido)", "ωB97M-V": 9.59, "PBE0-D3(BJ)": 9.39, "r²SCAN-D4": 9.3, "B2GP-PLYP-D3(BJ)": 9.52}, {"member": "e⁻ + Hf(NMe2)4 → Hf(NMe2)3⁺ + NMe2 + 2 e⁻ (X = NMe2, dimethylamido)", "ωB97M-V": 9.38, "PBE0-D3(BJ)": 9.19, "r²SCAN-D4": 9.09, "B2GP-PLYP-D3(BJ)": 9.36}, {"member": "e⁻ + Hf(NMe2)3(NEtMe) → Hf(NMe2)3⁺ + NEtMe + 2 e⁻ (X = NEtMe, ethylmethylamido)", "ωB97M-V": 9.4, "PBE0-D3(BJ)": 9.19, "r²SCAN-D4": 9.09, "B2GP-PLYP-D3(BJ)": 9.37}, {"member": "e⁻ + Hf(NMe2)3(NSi2H6) → Hf(NMe2)3⁺ + NSi2H6 + 2 e⁻ (X = NSi2H6, disilylamido)", "ωB97M-V": 10.43, "PBE0-D3(BJ)": 10.24, "r²SCAN-D4": 10.12, "B2GP-PLYP-D3(BJ)": 10.51}, {"member": "e⁻ + Hf(NMe2)3(OH) → Hf(NMe2)3⁺ + OH + 2 e⁻ (X = OH, hydroxo)", "ωB97M-V": 11.07, "PBE0-D3(BJ)": 10.84, "r²SCAN-D4": 10.88, "B2GP-PLYP-D3(BJ)": 10.99}, {"member": "e⁻ + Hf(NMe2)3(OMe) → Hf(NMe2)3⁺ + OCH3 + 2 e⁻ (X = OMe, methoxo)", "ωB97M-V": 10.53, "PBE0-D3(BJ)": 10.29, "r²SCAN-D4": 10.28, "B2GP-PLYP-D3(BJ)": 10.53}, {"member": "e⁻ + Hf(NMe2)3(OEt) → Hf(NMe2)3⁺ + OEt + 2 e⁻ (X = OEt, ethoxo)", "note": "OEt keeps 1 imaginary mode, of up to 64i cm⁻¹, which pushing the atoms that way didn't remove.", "ωB97M-V": 10.52, "PBE0-D3(BJ)": 10.28, "r²SCAN-D4": 10.27, "B2GP-PLYP-D3(BJ)": 10.53}, {"member": "e⁻ + Hf(NMe2)3(OiPr) → Hf(NMe2)3⁺ + OiPr + 2 e⁻ (X = OiPr, isopropoxo)", "ωB97M-V": 10.65, "PBE0-D3(BJ)": 10.4, "r²SCAN-D4": 10.39, "B2GP-PLYP-D3(BJ)": 10.65}, {"member": "e⁻ + Hf(NMe2)3(OSiH3) → Hf(NMe2)3⁺ + SiH3O + 2 e⁻ (X = OSiH3, siloxo)", "ωB97M-V": 11.44, "PBE0-D3(BJ)": 11.21, "r²SCAN-D4": 11.21, "B2GP-PLYP-D3(BJ)": 11.48}, {"member": "e⁻ + Hf(NMe2)3(SMe) → Hf(NMe2)3⁺ + SMe + 2 e⁻ (X = SMe, methanethiolato)", "ωB97M-V": 9.37, "PBE0-D3(BJ)": 9.26, "r²SCAN-D4": 9.22, "B2GP-PLYP-D3(BJ)": 9.35}, {"member": "e⁻ + Hf(NMe2)3(O2CH) → Hf(NMe2)3⁺ + O2CH + 2 e⁻ (X = O2CH, formato)", "ωB97M-V": 11.28, "PBE0-D3(BJ)": 10.92, "r²SCAN-D4": 10.85, "B2GP-PLYP-D3(BJ)": 11.33}, {"member": "e⁻ + Hf(NMe2)3(OAc) → Hf(NMe2)3⁺ + OAc + 2 e⁻ (X = OAc, acetato)", "ωB97M-V": 11.26, "PBE0-D3(BJ)": 10.84, "r²SCAN-D4": 10.73, "B2GP-PLYP-D3(BJ)": 11.12}], "agreement": {"margin": 0.05, "all methods": {"on_each_member's_sign": {"agree": 29, "disagree": 0}, "on_each_pair's_order": {"agree": 377, "disagree": 9, "too_close_to_tell": 20}}, "PBE0-D3(BJ) against ωB97M-V": {"on_each_member's_sign": {"agree": 29, "disagree": 0}, "on_each_pair's_order": {"agree": 381, "disagree": 3, "too_close_to_tell": 22}, "mean_difference": -0.203, "mean_absolute_difference_as_percent_of_the_mean_size": 2.1, "mean_absolute_difference_in_changes_between_members_as_percent_of_their_mean_size": 7.7}, "r²SCAN-D4 against ωB97M-V": {"on_each_member's_sign": {"agree": 29, "disagree": 0}, "on_each_pair's_order": {"agree": 379, "disagree": 8, "too_close_to_tell": 19}, "mean_difference": -0.258, "mean_absolute_difference_as_percent_of_the_mean_size": 2.6, "mean_absolute_difference_in_changes_between_members_as_percent_of_their_mean_size": 11.0}, "B2GP-PLYP-D3(BJ) against ωB97M-V": {"on_each_member's_sign": {"agree": 29, "disagree": 0}, "on_each_pair's_order": {"agree": 389, "disagree": 2, "too_close_to_tell": 15}, "mean_difference": -0.039, "mean_absolute_difference_as_percent_of_the_mean_size": 0.7, "mean_absolute_difference_in_changes_between_members_as_percent_of_their_mean_size": 7.2}}}, {"quantity": "the threshold at 0 K of dissociative attachment, with the electron on what remains, in eV", "methods_and_checks": ["A threshold is the least energy that an electron has to bring for the parts at rest, with no barrier or resonance calculated, and a negative one means that the step gives out energy. Single points in PySCF, in a triple-zeta basis with diffuse functions (quadruple zeta for CCSD(T)), on ωB97X-D3(BJ) structures, with a shared spin–orbit shift and, unless the value is vertical, zero-point energy. A member may never have been made. Each ion has the lowest form that any start reached. Other isomers weren't searched for, and may lie lower. Thresholds of attachment aren't checked against measurements."], "members": [{"member": "e⁻ + HfCp(NMe2)3 → Hf(NMe2)3⁻ + Cp (X = Cp)", "ωB97M-V": 4.35, "PBE0-D3(BJ)": 4.12, "r²SCAN-D4": 4.04, "B2GP-PLYP-D3(BJ)": 4.31}, {"member": "e⁻ + Hf(MeCp)(NMe2)3 → Hf(NMe2)3⁻ + MeCp (X = MeCp, methylcyclopentadienyl)", "ωB97M-V": 4.3, "PBE0-D3(BJ)": 4.06, "r²SCAN-D4": 3.96, "B2GP-PLYP-D3(BJ)": 4.27}, {"member": "e⁻ + Hf(EtCp)(NMe2)3 → Hf(NMe2)3⁻ + EtCp (X = EtCp, ethylcyclopentadienyl)", "ωB97M-V": 4.34, "PBE0-D3(BJ)": 4.08, "r²SCAN-D4": 3.97, "B2GP-PLYP-D3(BJ)": 4.3}, {"member": "e⁻ + Hf(allyl)(NMe2)3 → Hf(NMe2)3⁻ + allyl (X = allyl, allyl)", "ωB97M-V": 2.96, "PBE0-D3(BJ)": 2.76, "r²SCAN-D4": 2.67, "B2GP-PLYP-D3(BJ)": 2.85}, {"member": "e⁻ + HfH(NMe2)3 → Hf(NMe2)3⁻ + H (X = H)", "ωB97M-V": 3.52, "PBE0-D3(BJ)": 3.31, "r²SCAN-D4": 3.35, "B2GP-PLYP-D3(BJ)": 3.3}, {"member": "e⁻ + HfEt(NMe2)3 → Hf(NMe2)3⁻ + C2H5 (X = Et)", "ωB97M-V": 3.18, "PBE0-D3(BJ)": 2.99, "r²SCAN-D4": 2.86, "B2GP-PLYP-D3(BJ)": 3.01}, {"member": "e⁻ + Hf(iPr)(NMe2)3 → Hf(NMe2)3⁻ + iPr (X = iPr, isopropyl)", "ωB97M-V": 3.0, "PBE0-D3(BJ)": 2.8, "r²SCAN-D4": 2.67, "B2GP-PLYP-D3(BJ)": 2.87}, {"member": "e⁻ + Hf(CF3)(NMe2)3 → Hf(NMe2)3⁻ + CF3 (X = CF3, trifluoromethyl)", "ωB97M-V": 3.79, "PBE0-D3(BJ)": 3.46, "r²SCAN-D4": 3.45, "B2GP-PLYP-D3(BJ)": 3.57}, {"member": "e⁻ + Hf(vinyl)(NMe2)3 → Hf(NMe2)3⁻ + C2H3 (X = vinyl, vinyl)", "ωB97M-V": 3.85, "PBE0-D3(BJ)": 3.66, "r²SCAN-D4": 3.55, "B2GP-PLYP-D3(BJ)": 3.74}, {"member": "e⁻ + Hf(SiH3)(NMe2)3 → Hf(NMe2)3⁻ + SiH3 (X = SiH3, silyl)", "ωB97M-V": 3.09, "PBE0-D3(BJ)": 2.96, "r²SCAN-D4": 2.86, "B2GP-PLYP-D3(BJ)": 2.97}, {"member": "e⁻ + Hf(SiCl3)(NMe2)3 → Hf(NMe2)3⁻ + SiCl3 (X = SiCl3, trichlorosilyl)", "ωB97M-V": 3.55, "PBE0-D3(BJ)": 3.39, "r²SCAN-D4": 3.25, "B2GP-PLYP-D3(BJ)": 3.49}, {"member": "e⁻ + Hf(GeH3)(NMe2)3 → Hf(NMe2)3⁻ + GeH3 (X = GeH3, germyl)", "ωB97M-V": 3.08, "PBE0-D3(BJ)": 3.01, "r²SCAN-D4": 2.95, "B2GP-PLYP-D3(BJ)": 3.1}, {"member": "e⁻ + HfF(NMe2)3 → Hf(NMe2)3⁻ + F (X = F)", "ωB97M-V": 7.03, "PBE0-D3(BJ)": 6.81, "r²SCAN-D4": 6.96, "B2GP-PLYP-D3(BJ)": 6.89}, {"member": "e⁻ + HfCl(NMe2)3 → Hf(NMe2)3⁻ + Cl (X = Cl)", "ωB97M-V": 5.62, "PBE0-D3(BJ)": 5.5, "r²SCAN-D4": 5.56, "B2GP-PLYP-D3(BJ)": 5.51}, {"member": "e⁻ + HfBr(NMe2)3 → Hf(NMe2)3⁻ + Br (X = Br)", "ωB97M-V": 4.9, "PBE0-D3(BJ)": 4.88, "r²SCAN-D4": 4.94, "B2GP-PLYP-D3(BJ)": 4.91}, {"member": "e⁻ + HfI(NMe2)3 → Hf(NMe2)3⁻ + I (X = I)", "ωB97M-V": 4.14, "PBE0-D3(BJ)": 4.16, "r²SCAN-D4": 4.16, "B2GP-PLYP-D3(BJ)": 4.22}, {"member": "e⁻ + Hf(NH2)(NMe2)3 → Hf(NMe2)3⁻ + NH2 (X = NH2, amido)", "ωB97M-V": 4.57, "PBE0-D3(BJ)": 4.37, "r²SCAN-D4": 4.32, "B2GP-PLYP-D3(BJ)": 4.42}, {"member": "e⁻ + Hf(NHMe)(NMe2)3 → Hf(NMe2)3⁻ + NHMe (X = NHMe, methylamido)", "ωB97M-V": 4.25, "PBE0-D3(BJ)": 4.05, "r²SCAN-D4": 3.97, "B2GP-PLYP-D3(BJ)": 4.15}, {"member": "e⁻ + Hf(NMe2)4 → Hf(NMe2)3⁻ + NMe2 (X = NMe2, dimethylamido)", "ωB97M-V": 4.04, "PBE0-D3(BJ)": 3.85, "r²SCAN-D4": 3.76, "B2GP-PLYP-D3(BJ)": 3.98}, {"member": "e⁻ + Hf(NMe2)3(NEtMe) → Hf(NMe2)3⁻ + NEtMe (X = NEtMe, ethylmethylamido)", "ωB97M-V": 4.06, "PBE0-D3(BJ)": 3.85, "r²SCAN-D4": 3.76, "B2GP-PLYP-D3(BJ)": 4.0}, {"member": "e⁻ + Hf(NMe2)3(NSi2H6) → Hf(NMe2)3⁻ + NSi2H6 (X = NSi2H6, disilylamido)", "ωB97M-V": 5.09, "PBE0-D3(BJ)": 4.9, "r²SCAN-D4": 4.79, "B2GP-PLYP-D3(BJ)": 5.14}, {"member": "e⁻ + Hf(NMe2)3(OH) → Hf(NMe2)3⁻ + OH (X = OH, hydroxo)", "ωB97M-V": 5.73, "PBE0-D3(BJ)": 5.5, "r²SCAN-D4": 5.55, "B2GP-PLYP-D3(BJ)": 5.61}, {"member": "e⁻ + Hf(NMe2)3(OMe) → Hf(NMe2)3⁻ + OCH3 (X = OMe, methoxo)", "ωB97M-V": 5.18, "PBE0-D3(BJ)": 4.95, "r²SCAN-D4": 4.95, "B2GP-PLYP-D3(BJ)": 5.15}, {"member": "e⁻ + Hf(NMe2)3(OEt) → Hf(NMe2)3⁻ + OEt (X = OEt, ethoxo)", "note": "OEt keeps 1 imaginary mode, of up to 64i cm⁻¹, which pushing the atoms that way didn't remove.", "ωB97M-V": 5.18, "PBE0-D3(BJ)": 4.94, "r²SCAN-D4": 4.94, "B2GP-PLYP-D3(BJ)": 5.15}, {"member": "e⁻ + Hf(NMe2)3(OiPr) → Hf(NMe2)3⁻ + OiPr (X = OiPr, isopropoxo)", "ωB97M-V": 5.31, "PBE0-D3(BJ)": 5.06, "r²SCAN-D4": 5.06, "B2GP-PLYP-D3(BJ)": 5.28}, {"member": "e⁻ + Hf(NMe2)3(OSiH3) → Hf(NMe2)3⁻ + SiH3O (X = OSiH3, siloxo)", "ωB97M-V": 6.1, "PBE0-D3(BJ)": 5.87, "r²SCAN-D4": 5.88, "B2GP-PLYP-D3(BJ)": 6.11}, {"member": "e⁻ + Hf(NMe2)3(SMe) → Hf(NMe2)3⁻ + SMe (X = SMe, methanethiolato)", "ωB97M-V": 4.03, "PBE0-D3(BJ)": 3.92, "r²SCAN-D4": 3.89, "B2GP-PLYP-D3(BJ)": 3.97}, {"member": "e⁻ + Hf(NMe2)3(O2CH) → Hf(NMe2)3⁻ + O2CH (X = O2CH, formato)", "ωB97M-V": 5.94, "PBE0-D3(BJ)": 5.58, "r²SCAN-D4": 5.52, "B2GP-PLYP-D3(BJ)": 5.95}, {"member": "e⁻ + Hf(NMe2)3(OAc) → Hf(NMe2)3⁻ + OAc (X = OAc, acetato)", "ωB97M-V": 5.92, "PBE0-D3(BJ)": 5.5, "r²SCAN-D4": 5.4, "B2GP-PLYP-D3(BJ)": 5.74}], "agreement": {"margin": 0.05, "all methods": {"on_each_member's_sign": {"agree": 29, "disagree": 0}, "on_each_pair's_order": {"agree": 377, "disagree": 9, "too_close_to_tell": 20}}, "PBE0-D3(BJ) against ωB97M-V": {"on_each_member's_sign": {"agree": 29, "disagree": 0}, "on_each_pair's_order": {"agree": 381, "disagree": 3, "too_close_to_tell": 22}, "mean_difference": -0.2, "mean_absolute_difference_as_percent_of_the_mean_size": 4.5, "mean_absolute_difference_in_changes_between_members_as_percent_of_their_mean_size": 7.7}, "r²SCAN-D4 against ωB97M-V": {"on_each_member's_sign": {"agree": 29, "disagree": 0}, "on_each_pair's_order": {"agree": 379, "disagree": 8, "too_close_to_tell": 19}, "mean_difference": -0.245, "mean_absolute_difference_as_percent_of_the_mean_size": 5.6, "mean_absolute_difference_in_changes_between_members_as_percent_of_their_mean_size": 11.0}, "B2GP-PLYP-D3(BJ) against ωB97M-V": {"on_each_member's_sign": {"agree": 29, "disagree": 0}, "on_each_pair's_order": {"agree": 388, "disagree": 2, "too_close_to_tell": 16}, "mean_difference": -0.0738, "mean_absolute_difference_as_percent_of_the_mean_size": 1.9, "mean_absolute_difference_in_changes_between_members_as_percent_of_their_mean_size": 7.2}}}]}